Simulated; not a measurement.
{"formula": "Sb3Se4", "space_group": "C2/m", "property": "surface energy and work function", "of": {"face": "(0 0 1)", "termination": "Se, with Sb at 1.45 Å beneath it as cut"}, "method": {"name": "r²SCAN+rVV10 on a slab", "program": "dft", "known_error": "In our r²SCAN tests, work functions were 0.2 eV too low on average and up to 0.7 (37 faces of 16 crystals), and five elements' mean surface energies within 21% of measurement; compounds' are untested."}, "notes": ["The surface stress is rough: in our test on one face of a metal, it went from 0.8 to 1.9 N/m with the mesh and the thickness.", "Layers, chains or molecules can stay where the learned potential left them, with forces under the limit, so the outer atoms' moves are unsure.", "The cut breaks no bond between nearest neighbours.", "The slab is bare and stoichiometric. A learned potential (PET-OMat) chose its cut and starting positions, from which r²SCAN+rVV10 relaxed it. A reconstruction may have been missed, and no other thickness was tried.", "The values leave out spin–orbit coupling."], "structure": {"cell": {"a": 7.668, "b": 3.958, "c": 12.992, "beta": 101.18}, "sites": [["Sb", "2a", 0, 0, 0], ["Sb", "4i", 0.4705, 0, 0.2779], ["Se", "4i", 0.1463, 0, 0.3917], ["Se", "4i", 0.2938, 0, 0.8706]], "relaxed_in": "r²SCAN+rVV10", "starting_structure": "a calculated one from the Alexandria database", "slab": {"atoms": 7, "thickness_A": 12.7, "surface_cell": {"a": 3.96, "b": 4.31, "gamma": 62.7}}}, "values": {"surface_energy_J_per_m2": 0.15, "cleavage_energy_meV_per_A2": 18.8, "work_function_eV": 4.67, "tensile_surface_stress_averaged_over_directions_N_per_m": 0.2, "outer_atoms_move_out_from_slab_middle_A": {"Se": 0.01}}, "ground_state": {"method": "r²SCAN+rVV10", "program": "dft", "energy_above_hull_meV_per_atom": 95, "magnetic_order": "none"}, "run_times": {"this_property": ["The learned potential PET-OMat, first guess at the structure, which DFT may not use (7 atoms): 10 s on 4 vCPUs (AMD EPYC).", "The learned potential PET-OMat, screening and relaxations of candidate slabs, 3 runs (at most 112 atoms): from 35 s (1 face) to 5.0 min (15 faces) on 16 vCPUs (AMD EPYC), summing to 6.9 min.", "r²SCAN+rVV10 relaxation in a fixed cell (7 atoms, 100 k-points, cell with vacuum, 5 steps): 14 s on 4 vCPUs (AMD EPYC 9R45).", "r²SCAN+rVV10 relaxation in a fixed cell (28 atoms, 27 k-points, cell with vacuum, 8 steps): 94 s on 16 vCPUs (AMD EPYC).", "r²SCAN+rVV10 single point, 3 runs (7 atoms): from 18 s (196 k-points, cell with vacuum) to 2.4 min (1,235 k-points) on 4 vCPUs, summing to 3.8 min.", "r²SCAN+rVV10 single point (28 atoms, 65 k-points, cell with vacuum): 67 s on 16 vCPUs (AMD EPYC).", "r²SCAN+rVV10 relaxation in a fixed cell (28 atoms, 30 k-points, cell with vacuum, 9 steps): 6 s on one H100 GPU.", "r²SCAN+rVV10 relaxation in a fixed cell (28 atoms, 30 k-points, cell with vacuum, 9 steps): 2.4 min on 16 vCPUs (Intel Xeon).", "r²SCAN+rVV10 single point, 2 runs: 4.2 min (28 atoms, 70 k-points, cell with vacuum) and 4.6 min (7 atoms, 1,190 k-points) on 4 vCPUs.", "r²SCAN+rVV10 single point (28 atoms, 70 k-points, cell with vacuum): 1.9 min on 16 vCPUs (Intel Xeon).", "r²SCAN+rVV10 single point with band energies, 2 runs (28 atoms, cell with vacuum): 98 s (70 k-points, bands at 24 k-points) and 2.8 min (65 k-points, bands at 26 k-points) on 16 vCPUs (Intel Xeon).", "Together these used 5.8 vCPU-hours and 6 s of an H100.", "These runs were for 4 cuts of its faces together."]}}